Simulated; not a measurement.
{"step": "Ge• + H₂O → Ge–OH + H", "site": "a dangling bond on Ge, backed by two Si and one Ge", "place": "0.9 Å into the Si₀.₂₅Ge₀.₇₅ from interface 1, relaxed Si₀.₂₅Ge₀.₇₅(001) under SiO₂", "stack": "SiO₂ on relaxed Si₀.₂₅Ge₀.₇₅(001)", "series": ["a molecule that passivates one dangling bond and frees an H atom (at H106, a dangling bond on Ge, backed by two Si and one Ge) in a stack of SiO₂ on relaxed Si₀.₂₅Ge₀.₇₅(001), by the molecule", "the step X• + H₂O → X–OH + H (X is the site's own atom), at the dangling bonds in a stack of SiO₂ on relaxed Si₀.₂₅Ge₀.₇₅(001)", "X• + H₂O → X–OH + H (X is the site's own atom), at the dangling bond that H106 leaves in a stack of SiO₂ on relaxed Si₀.₇₅Ge₀.₂₅(001), and in stacks of the same bonding, by the channel's share of Ge"], "model": "The clean cell has 212 atoms and is 11.2 × 11.2 Å in the plane. It repeats 18 Å of Si₀.₂₅Ge₀.₇₅ and 12 Å of amorphous SiO₂, with no vacuum. In the plane the Si₀.₂₅Ge₀.₇₅ has r²SCAN's lattice constant (a = 5.611 Å). The alloy is ordered, but its atoms that bond to the film's anions are all Si, and those that bear H are Ge. Its band edges are those of a 16-atom cell of another order, which in r²SCAN lay within 0.06 eV (about 10% of the gap) of the mean of six random 64-atom ones. The film is one small, fully bonded network of about 2.2 g/cm³, which stands in for the glass. The channel's atoms with one, two and three bonds to O number 5, 2 and 1 at interface 1, and 4, 3 and 2 at interface 2. The cell has the bonds of a model of SiO₂ on relaxed Si₀.₅Ge₀.₅(001). That is one of 48 networks that were annealed by switching bonds under a model of springs, with four H atoms on chosen sorts of site. The learned potential PET-MAD relaxed the lowest, and r²SCAN chose among eight for a low energy, a clean gap, a small field in the channel and a usual density. The cell was aged until 47 anneals and pushes with PET-MAD proposed nothing that r²SCAN put 0.01 eV lower. r²SCAN then relaxed its atoms and its period. A real interface has many local structures, and this is only one. The alloy's order has two planes of pure Ge and two of half Ge in turn, which a trend with depth will follow.", "method": "Plane-wave PAW DFT in our DFT code, with waves that fade out about a cutoff of 510 eV and end at 561, the one k-point (¼, ¼, ¼) and 0.01 eV of Gaussian smearing. A model of springs sketched routes for this step, with its possible partners and the sides from which they meet. A learned potential followed those, and proposed 4 routes. The meta-GGA r²SCAN took a single point at each one's top, and relaxed the ends of each, with all atoms free in a fixed lattice. It ran a climbing-image nudged elastic band of five inner images on 3 of them, and the one with about the lowest top is given, with a preference for the named bonds and for low ends. The screened hybrid HSE06 then relaxed that route's ends and band again. The values in the double range-separated hybrid HISS and the long-range corrected hybrid LC-ωPBE are single points on HSE06's structures. The values in r²SCAN+rVV10 and the GGA RPBE are single points on r²SCAN's structures. The periodic images of each stage's fitted dipole are removed by this study's own model of layered dielectrics. Every functional's start, top and end were solved with a search for lower electronic states. This is one step at one site of one model, and another mechanism can be lower. The energies have no vibrations, tunnelling or temperature.", "known_errors": "Against 10 measured activation energies of H₂'s reaction with dangling bonds and of the H's loss, with zero-point terms, HSE06 was 0.35 eV off on average (16% of their size). That missed our marks, but beat predicting no change between like cases. The others' mean misses were: HISS 0.36 eV (17%), r²SCAN 0.39 eV (18%). At the Si and Ge of a channel, its barriers counted from H₂ in the gas were on average 0.33 eV too low (21%), and its energies to free an H atom 0.48 eV too high (18%). Some of the measured barriers count from H₂ dissolved in the oxide, which could move that first error by 0.1 eV (6%) either way. Those are all in Si, SiGe, SiC or SiO₂, and no other material's, passivant's or step's energy was checked. In 162 cases drawn at random, a wider search from another seed found a top over 0.1 eV lower in r²SCAN for 11, by up to 1.05 eV (65% of its barrier). In 124 cases, VASP's r²SCAN barrier on the same structures differed by 0.01 eV on average (0.9%). A site alone was relaxed once from the clean stack's structure, with no search for lower forms. ", "notes": ["In HSE06 and r²SCAN the H that is given off ends bonded to Si90, and not as a free atom.", "In r²SCAN another route's end, with the products placed otherwise, lies 0.09 eV under this one's, so the barrier from there is that much higher."], "conventions": "The reaction energy is the end's less the start's. Each is this route's own local minimum, with the reactants or the products side by side, and their lowest form can lie well under it. Atoms keep their numbers in the clean stack, but for added ones and the site's own H, which follow those, and z runs across the layers. Each near atom is given in one periodic image, so a bond may cross the cell's edge. An IAO charge is an atom's charge in our DFT code's intrinsic atomic orbitals.", "bonds_in_HSE06": {"broken": ["O213–H215"], "formed": ["Si90–H215", "Ge102–O213"]}, "barrier_eV": {"HSE06": 1.1, "HISS": 1.28, "LC-ωPBE": 1.29, "r²SCAN": 0.99, "r²SCAN+rVV10": 0.98, "RPBE": 0.93}, "reverse_barrier_eV": {"HSE06": 0.45, "HISS": 0.55, "LC-ωPBE": 0.59, "r²SCAN": 0.47, "r²SCAN+rVV10": 0.46, "RPBE": 0.39}, "reaction_energy_eV": {"HSE06": 0.65, "HISS": 0.74, "LC-ωPBE": 0.7, "r²SCAN": 0.52, "r²SCAN+rVV10": 0.51, "RPBE": 0.54}, "eV over the neutral dangling bond alone and H₂O in the gas": {"start": {"HSE06": -0.01, "HISS": -0.07, "LC-ωPBE": -0.01, "r²SCAN": -0.2, "r²SCAN+rVV10": -0.39, "RPBE": 0.35}, "top": {"HSE06": 1.09, "HISS": 1.22, "LC-ωPBE": 1.28, "r²SCAN": 0.79, "r²SCAN+rVV10": 0.59, "RPBE": 1.28}, "end": {"HSE06": 0.64, "HISS": 0.67, "LC-ωPBE": 0.69, "r²SCAN": 0.32, "r²SCAN+rVV10": 0.13, "RPBE": 0.89}}, "agreement_of_the_functionals": {"spread_of_the_barrier": "0.36 eV, or 33% of HSE06's barrier", "all_give_the_reaction_energy_one_sign": true}, "paths": {"HSE06": {"distance_along_it_angstrom": [0.0, 1.93, 3.61, 4.81, 6.9, 8.42, 9.36], "uncorrected_energy_eV": [0.0, 0.18, 0.26, 0.15, 0.43, 1.11, 0.65], "lengths_angstrom": {"Si90–H215": [5.99, 4.71, 4.0, 4.08, 2.96, 1.85, 1.53], "Ge102–O213": [3.23, 2.6, 2.45, 2.44, 2.54, 1.89, 1.79], "O213–H215": [0.96, 0.96, 0.97, 0.96, 0.96, 1.32, 2.37]}}, "r²SCAN": {"distance_along_it_angstrom": [0.0, 1.45, 3.38, 4.66, 6.53, 7.98, 8.95], "uncorrected_energy_eV": [0.0, 0.13, 0.29, 0.19, 0.4, 0.99, 0.52], "lengths_angstrom": {"Si90–H215": [6.07, 5.05, 4.0, 3.97, 2.93, 1.87, 1.53], "Ge102–O213": [3.28, 2.86, 2.48, 2.45, 2.54, 1.9, 1.8], "O213–H215": [0.96, 0.96, 0.97, 0.97, 0.97, 1.31, 2.38]}}}, "hydrogen's_vibrations_in_r²SCAN": {"moving_atoms_with_all_others_held": ["H215"], "harmonic_modes_per_cm": {"start": [515, 1133, 3666], "top": ["1117i", 778, 979], "end": [584, 616, 1880]}, "zero_point_energy_to_add_eV": {"barrier": {"H": -0.221, "D": -0.156}, "reverse_barrier": {"H": -0.082, "D": -0.058}, "reaction_energy": {"H": -0.139, "D": -0.098}}}, "rates": {"about": "Estimates as (kT/h) exp(−barrier/kT), with any zero-point term above, and with no entropy or tunnelling. They are for atoms that already lie as at that end, so the supply of a reactant isn't in them. A barrier under 0.15 eV has none, nor has a path with no top between its ends, or an end that is held or that lies over a dip. The isotope ratio is from the harmonic partition functions of the modes above. An error of 0.1 eV is a factor of 18 at 125 °C, and of 6 at 400 °C.", "forward at 125 °C": {"log10_per_second": {"HSE06": 1.8, "HISS": -0.5, "LC-ωPBE": -0.6, "r²SCAN": 3.2, "r²SCAN+rVV10": 3.3, "RPBE": 3.9}, "spread_in_decades": 4.5, "rate_over_that_with_D_for_every_moving_H": 6.8}, "forward at 400 °C": {"log10_per_second": {"HSE06": 6.6, "HISS": 5.2, "LC-ωPBE": 5.1, "r²SCAN": 7.4, "r²SCAN+rVV10": 7.5, "RPBE": 7.8}, "spread_in_decades": 2.7, "rate_over_that_with_D_for_every_moving_H": 3.1}, "reverse at 125 °C": {"log10_per_second": {"HSE06": 8.3, "HISS": 7.0, "LC-ωPBE": 6.5, "r²SCAN": 8.0, "r²SCAN+rVV10": 8.1, "RPBE": 9.0}, "spread_in_decades": 2.5, "rate_over_that_with_D_for_every_moving_H": 2.2}, "reverse at 400 °C": {"log10_per_second": {"HSE06": 10.4, "HISS": 9.6, "LC-ωPBE": 9.3, "r²SCAN": 10.2, "r²SCAN+rVV10": 10.3, "RPBE": 10.8}, "spread_in_decades": 1.5, "rate_over_that_with_D_for_every_moving_H": 1.7}}, "electrons_in_HSE06": {"gap of Si₀.₂₅Ge₀.₇₅, eV": 0.83, "start": {"iao_charges": {"O213": -0.78, "H214": 0.39, "H215": 0.39, "Ge102": -0.11}, "hirshfeld_spins": {"Ge102": 0.58}, "localised orbitals over the valence edge of Si₀.₂₅Ge₀.₇₅": [{"eV": -0.71, "spin": "up", "filling": 1.0, "largest_shares": {"Ge102": 0.24}}, {"eV": 0.83, "spin": "down", "filling": 0.0, "largest_shares": {"Ge102": 0.39, "Si94": 0.07}}]}, "top": {"iao_charges": {"O213": -0.68, "H214": 0.41, "H215": 0.15, "Ge102": 0.28}, "hirshfeld_spins": {"H215": 0.13, "Si90": 0.11, "Si97": 0.1, "O213": 0.1}, "localised orbitals over the valence edge of Si₀.₂₅Ge₀.₇₅": [{"eV": 0.41, "spin": "up", "filling": 1.0, "largest_shares": {"H215": 0.15, "Ge82": 0.1, "Si97": 0.1, "Si90": 0.07}}]}, "end": {"iao_charges": {"O213": -0.79, "H214": 0.39, "H215": -0.08, "Ge102": 0.37}, "hirshfeld_spins": {"Ge82": 0.26, "H215": 0.1, "Si90": 0.09, "Si97": 0.09}, "localised orbitals over the valence edge of Si₀.₂₅Ge₀.₇₅": [{"eV": 0.47, "spin": "down", "filling": 0.0, "largest_shares": {"Ge82": 0.22, "H215": 0.11, "Si97": 0.08, "Si90": 0.07}}]}}, "ends_in_HSE06": {"start": [{"atom": "O213", "bonds_angstrom": {"H214": 0.96, "H215": 0.962}, "bond_angles_degrees": [104.3]}, {"atom": "H214", "bonds_angstrom": {"O213": 0.96}}, {"atom": "H215", "bonds_angstrom": {"O213": 0.962}}, {"atom": "Ge102", "bonds_angstrom": {"Si105": 2.401, "Si94": 2.406, "Ge91": 2.477}, "bond_angles_degrees": [106.7, 109.4, 118.0]}], "end": [{"atom": "O213", "bonds_angstrom": {"H214": 0.96, "Ge102": 1.794}, "bond_angles_degrees": [113.2]}, {"atom": "H214", "bonds_angstrom": {"O213": 0.96}}, {"atom": "H215", "bonds_angstrom": {"Si90": 1.531}}, {"atom": "Ge102", "bonds_angstrom": {"O213": 1.794, "Si105": 2.407, "Si94": 2.417, "Ge91": 2.53}, "bond_angles_degrees": [97.8, 105.3, 107.7, 112.0, 114.4, 119.6]}]}, "near_atoms_in_HSE06_angstrom": {"start": {"H215": [-2.31, -0.63, 3.19], "O213": [-1.88, 0.23, 3.29], "H214": [-0.99, 0.08, 2.95], "Si90": [1.76, -0.24, -1.19], "Si97": [0.91, -2.25, -0.12], "Ge102": [-2.46, 1.1, 0.23], "Ge81": [0.32, 1.23, -2.5], "O155": [1.12, -0.05, 2.57], "O195": [0.72, -2.3, 1.54], "Ge91": [-1.11, 2.7, -1.09], "O158": [-0.14, 2.17, 2.31], "Si133": [1.32, 1.53, 2.5], "O189": [2.29, 1.96, 1.28], "Si98": [3.19, 1.16, 0.12], "Ge89": [-1.04, -3.0, -1.29], "Si117": [1.78, -1.51, 2.47], "Si94": [-3.92, -0.12, -1.25], "Si113": [-0.78, 3.59, 2.74], "Si105": [-3.46, 2.35, 2.02], "O212": [-3.94, -2.23, 1.08], "O178": [-2.42, -2.55, 3.26], "O188": [1.86, 1.98, 3.94], "O209": [-2.38, 3.43, 2.58], "Si141": [-3.37, -3.3, 2.14], "O150": [-4.26, 1.73, 3.28], "O143": [-4.57, 3.18, 1.18], "O198": [-0.2, -2.88, 4.95], "Si127": [-1.81, -2.91, 4.74], "O205": [-2.49, -1.94, 5.82]}, "top, those over 0.1 Å from the start": {"H215": [0.0, 0.0, 0.0], "O213": [-1.16, -0.09, 0.63], "H214": [-0.94, -0.11, 1.57], "Si90": [1.54, -0.22, -1.0], "Si97": [0.94, -2.39, -0.06], "O195": [0.75, -2.37, 1.6], "O158": [-0.21, 2.08, 2.47], "Si133": [1.28, 1.49, 2.59], "O189": [2.23, 1.96, 1.37], "Si98": [3.09, 1.16, 0.18]}, "end, those over 0.1 Å from the start": {"H215": [0.57, 0.38, 0.04], "O213": [-1.55, -0.34, 0.84], "H214": [-1.04, -0.15, 1.62], "Si90": [1.58, -0.13, -0.99], "O155": [1.15, -0.09, 2.66], "O158": [-0.2, 2.08, 2.41], "O189": [2.29, 1.97, 1.38]}}, "other_routes_in_r²SCAN": ["Its top lies 0.10 eV over the given one's.", "Its top lies 0.10 eV over the given one's."], "run_times": ["r²SCAN relaxation in our DFT code (212 atoms): 55 s on 16 vCPUs (AMD EPYC).", "r²SCAN single point with a search for lower states in our DFT code, 5 runs (211 to 214 atoms): 140 to 491 s each on 16 vCPUs (AMD EPYC, Intel Xeon).", "sketches of the reaction's routes from a model of springs: 4 s on 2 vCPUs (AMD EPYC).", "searches for saddles and their ends with a learned potential, and not DFT (214 atoms): 129 s on one shared H100.", "r²SCAN single point in our DFT code, 4 runs (214 atoms): 140 to 201 s each on 16 vCPUs (Intel Xeon, Intel Xeon 6975P-C).", "r²SCAN relaxation of a reaction's end in our DFT code, 9 runs (211 to 214 atoms): 135 to 851 s each on 16 vCPUs (AMD EPYC, Intel Xeon, Intel Xeon 6975P-C).", "r²SCAN elastic band in our DFT code, 3 runs (214 atoms): 2,004 to 2,831 s each on 32 vCPUs (AMD EPYC).", "HSE06 relaxation in our DFT code (212 atoms): 328 s on 16 vCPUs (AMD EPYC).", "HSE06 single point with a search for lower states in our DFT code, 2 runs (211 to 212 atoms): 38 to 41 s each on one H200.", "HSE06 relaxation of a reaction's end in our DFT code, 2 runs (214 atoms): 402 to 773 s each on 32 vCPUs (AMD EPYC, Intel Xeon).", "HSE06 elastic band in our DFT code (214 atoms): 29,719 s on 32 vCPUs (Intel Xeon).", "HSE06 single point with a search for lower states in our DFT code, 3 runs (214 atoms): 41 to 43 s each on one H100.", "HSE06 relaxation of a reaction's end in our DFT code (211 atoms): 23 s on one H100.", "HISS single point with a search for lower states in our DFT code, 4 runs (212 to 214 atoms): 53 to 64 s each on one H100.", "HISS single point with a search for lower states in our DFT code (211 atoms): 73 s on one H200.", "RPBE single point with a search for lower states in our DFT code, 5 runs (211 to 214 atoms): 89 to 427 s each on 16 vCPUs (AMD EPYC, Intel Xeon).", "r²SCAN+rVV10 single point with a search for lower states in our DFT code, 5 runs (211 to 214 atoms): 110 to 351 s each on 16 vCPUs (AMD EPYC, Intel Xeon).", "LC-ωPBE single point with a search for lower states in our DFT code, 3 runs (214 atoms): 82 to 94 s each on one H100.", "LC-ωPBE single point with a search for lower states in our DFT code, 2 runs (211 to 212 atoms): 75 to 83 s each on one H200.", "r²SCAN displacements of hydrogen in our DFT code, 3 runs (214 atoms): 407 to 613 s each on 16 vCPUs (AMD EPYC, Intel Xeon)."]}